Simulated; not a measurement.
{"material": "Cu₃Au(111) on Ti-ended Ti₂SnC(0001) (211 MAX structure)", "family": "metal films on conducting carbides and nitrides", "design": {"metal": "Cu3Au(111)", "substrate": "Ti2SnC(0001):Ti"}, "interface": "Cu₃Au(111) on Ti-ended Ti₂SnC(0001) (211 MAX structure)", "metal_structure": "L1₂", "model": "A clean film on a clean face, at 0 K. It is strained to a common cell with at least six of its atoms to a layer, and never to a smaller one or a multiple of that, even where the two lattices match, so it usually meets the face at many different sites. The work of adhesion is the work to part them, or twice the metal's surface energy if that is less. The contact angle follows from it by the Young–Dupré equation.", "method": "r²SCAN+rVV10 with PAW at 450 eV, in the DFT code. The learned potential PET-MAD searched for the face's reconstruction and the film's placing, and DFT relaxed the lowest that it found, with the ceramic's lower half held and the film's outer layers rigid. There is no dipole correction. Each material's crystal and surface energy, and an insulator's band edges, were calculated once beforehand, and aren't among this design's timed runs.", "check_against_measurements": {"summary": "The work of adhesion was compared with published wetting, mostly read at second hand (Samsonov 1980, Xiao 1996, Nicholas 1998, Frage 2002, and others). Nearly all is of liquid drops, whose works were divided by 0.78, the median ratio of the liquids' measured tensions to the calculated surface energies. Only six pairs on these crystals were scored, too few for a verdict. Changes between Ag, Cu, Co and Ni on TiN were 0.89 J/m² off, against 1.68 for predicting none. The one change of substrate was 2.7 J/m² off, against a single doubtful angle for Co on ZrN, so the least change is supported only for a change of metal. On TiN and TiC, Ag, Cu, Co and Sn came out 0.5 to 1.2 J/m² too high. Pairs that reacted in the laboratory or were disputed were left out, though some are allowed here, such as Co on TiC. The angle was not scored, and the height is unchecked. Those six are all on the rock salt structure. Two that were found later, Cu on Mo₂C and Ag on Ti₂SnC, were missed by 0.1 and 0.2 J/m². The second was calculated to wet fully, so its value is just twice silver's surface energy. The other structures are unchecked, as are films of Sb, Bi and compounds.", "properties": {"work of adhesion": {"bar": "missed, with an error in a change of 1.30 J/m² where at most 0.45 was allowed, on 4 independent changes where 8 were needed", "least_change_taken_as_resolved": "1.5 J/m²"}}}, "warnings": ["This face's ending names its highest atoms, or an ionic crystal's highest cation, which needn't make up its whole outer plane.", "To fit the cell, the film is strained by over 7% in one direction, far more than a thick film would hold. The work to part is that strained film's, while the metal's surface energy, which sets the contact angle and caps the work of adhesion, is the unstrained one.", "The film is perfectly ordered, and none of its elements is let gather at a face. Its contact angle is only formal."], "caution": "Some of these results are doubtful; see the notes after them.", "work_of_adhesion_J_per_m2": 3.26, "work_to_part_J_per_m2": 4.11, "work_to_part_before_sides_relax_J_per_m2": 4.22, "work_to_part_by_PET_MAD_J_per_m2": 3.85, "given_back_as_sides_relax_J_per_m2": {"film": 0.09, "ceramic": 0.02}, "contact_angle_degrees": 0, "metal_surface_energy_J_per_m2": 1.63, "ceramic_surface_energy_mean_of_both_faces_J_per_m2": 2.21, "first_layer_above_highest_ceramic_atom_angstrom": 2.27, "first_layer_to_nearest_ceramic_atom": {"Au–Ti": {"least_angstrom": 2.6, "mean_angstrom": 2.69, "film_atoms": 4, "film_atoms_near_the_least": 4, "near_means_within_angstrom": 0.35}, "Au–C": {"least_angstrom": 3.51, "mean_angstrom": 3.63, "film_atoms": 4, "film_atoms_near_the_least": 4, "near_means_within_angstrom": 0.35}, "Au–Sn": {"least_angstrom": 6.88, "mean_angstrom": 6.92, "film_atoms": 4, "film_atoms_near_the_least": 4, "near_means_within_angstrom": 0.35}, "Cu–Ti": {"least_angstrom": 2.53, "mean_angstrom": 2.61, "film_atoms": 12, "film_atoms_near_the_least": 12, "near_means_within_angstrom": 0.35}, "Cu–C": {"least_angstrom": 3.41, "mean_angstrom": 3.59, "film_atoms": 12, "film_atoms_near_the_least": 10, "near_means_within_angstrom": 0.35}, "Cu–Sn": {"least_angstrom": 6.88, "mean_angstrom": 6.98, "film_atoms": 12, "film_atoms_near_the_least": 12, "near_means_within_angstrom": 0.35}}, "in_the_top_angstrom_of_a_cell_of_the_bare_face": "1 Ti", "area_angstrom2": 94.9, "film_principal_strains": [0.0864, -0.087], "angle_as_laid_between_film_shortest_in_plane_bond_and_face_shortest_repeat_degrees": 21.8, "k_mesh": [5, 2, 1], "crystals": ["Ti₂SnC is indexed in P63/mmc, with a = 3.156 Å, c = 13.692 Å, as DFT relaxed it. It started from the Materials Project's entry mp-3871, which PET-MAD relaxed first.", "Cu₃Au is indexed in Pm-3m, with a = 3.716 Å, as DFT relaxed it. It started from the Crystallography Open Database's entry 9013496, which PET-MAD relaxed first."], "structure_relaxed_by_PET_MAD": {"cell_angstrom": [[4.734, 2.733, 0.0], [-6.312, 16.4, 0.0], [0.0, 0.0, 31.518]], "elements": ["Ti", "Ti", "Ti", "Ti", "Ti", "Ti", "Ti", "Ti", "Ti", "Ti", "Ti", "C", "C", "C", "C", "C", "C", "C", "C", "C", "C", "C", "Ti", "Ti", "Ti", "Ti", "Ti", "Ti", "Ti", "Ti", "Ti", "Ti", "Ti", "Sn", "Sn", "Sn", "Sn", "Sn", "Sn", "Sn", "Sn", "Sn", "Sn", "Sn", "Ti", "Ti", "Ti", "Ti", "Ti", "Ti", "Ti", "Ti", "Ti", "Ti", "Ti", "C", "C", "C", "C", "C", "C", "C", "C", "C", "C", "C", "Ti", "Ti", "Ti", "Ti", "Ti", "Ti", "Ti", "Ti", "Ti", "Ti", "Ti", "Sn", "Sn", "Sn", "Sn", "Sn", "Sn", "Sn", "Sn", "Sn", "Sn", "Sn", "Cu", "Cu", "Cu", "Cu", "Cu", "Cu", "Cu", "Cu", "Cu", "Cu", "Cu", "Cu", "Au", "Au", "Au", "Au", "Cu", "Cu", "Cu", "Cu", "Cu", "Cu", "Cu", "Cu", "Cu", "Cu", "Cu", "Cu", "Au", "Au", "Au", "Au", "Cu", "Cu", "Cu", "Cu", "Cu", "Cu", "Cu", "Cu", "Cu", "Cu", "Cu", "Cu", "Au", "Au", "Au", "Au", "Cu", "Cu", "Cu", "Cu", "Cu", "Cu", "Cu", "Cu", "Cu", "Cu", "Cu", "Cu", "Au", "Au", "Au", "Au"], "positions_angstrom": [[-0.029, 14.587, 17.162], [-3.11, 14.593, 17.155], [-3.121, 9.115, 17.139], [-1.549, 11.841, 17.136], [-1.539, 6.408, 17.088], [-0.026, 9.087, 17.144], [-0.011, 3.619, 17.116], [1.567, 6.392, 17.108], [-1.569, 17.278, 17.138], [-4.753, 17.327, 17.111], [3.181, 3.669, 17.122], [-4.711, 13.666, 16.042], [-3.149, 16.4, 16.024], [-3.15, 10.944, 16.045], [-1.566, 13.663, 16.027], [-1.573, 8.212, 15.983], [0.017, 10.929, 16.032], [0.008, 5.458, 15.994], [1.582, 8.216, 16.007], [-6.304, 16.386, 16.014], [1.587, 2.74, 16.013], [3.152, 5.471, 15.996], [-3.148, 12.758, 14.923], [-1.562, 15.488, 14.912], [-1.57, 10.039, 14.902], [0.016, 12.763, 14.916], [0.012, 7.3, 14.878], [1.575, 10.031, 14.896], [1.583, 4.552, 14.888], [-1.576, 4.562, 14.883], [-4.719, 15.479, 14.912], [-3.146, 18.22, 14.903], [0.007, 1.819, 14.888], [0.008, 14.573, 12.559], [-3.147, 14.571, 12.559], [-3.152, 9.113, 12.553], [-1.571, 11.846, 12.557], [-1.575, 6.376, 12.545], [0.002, 9.112, 12.548], [0.004, 3.636, 12.547], [1.583, 6.372, 12.544], [-1.57, 17.302, 12.556], [1.586, 0.901, 12.553], [3.163, 3.634, 12.549], [-3.156, 12.755, 10.214], [-1.578, 15.489, 10.214], [-1.578, 10.022, 10.214], [0.0, 12.755, 10.214], [0.0, 7.289, 10.214], [1.578, 10.022, 10.214], [1.578, 4.556, 10.214], [-1.578, 4.556, 10.214], [-4.734, 15.489, 10.214], [3.156, 1.822, 10.214], [0.0, 1.822, 10.214], [-4.734, 13.666, 9.098], [-3.156, 16.4, 9.098], [-3.156, 10.933, 9.098], [-1.578, 13.666, 9.098], [-1.578, 8.2, 9.098], [-0.0, 10.933, 9.098], [-0.0, 5.467, 9.098], [1.578, 8.2, 9.098], [4.734, 2.733, 9.098], [1.578, 2.733, 9.098], [3.156, 5.467, 9.098], [0.0, 14.578, 7.999], [-3.156, 14.578, 7.999], [-3.156, 9.111, 7.999], [-1.578, 11.844, 7.999], [-1.578, 6.378, 7.999], [0.0, 9.111, 7.999], [0.0, 3.644, 7.999], [1.578, 6.378, 7.999], [-1.578, 17.311, 7.999], [1.578, 0.911, 7.999], [3.156, 3.644, 7.999], [-3.151, 12.752, 5.5], [-1.573, 15.486, 5.5], [-1.573, 10.019, 5.5], [0.005, 12.752, 5.5], [0.005, 7.286, 5.5], [1.583, 10.019, 5.5], [1.583, 4.552, 5.5], [-1.573, 4.552, 5.5], [-4.729, 15.486, 5.5], [-3.151, 18.219, 5.5], [0.005, 1.819, 5.5], [-1.733, 18.248, 19.529], [2.823, 15.806, 19.484], [2.711, 10.613, 19.366], [-3.846, 21.782, 19.376], [0.804, 22.032, 19.506], [0.562, 16.982, 19.516], [0.38, 11.962, 19.415], [-6.103, 23.246, 19.323], [0.818, 19.493, 19.51], [0.723, 14.474, 19.628], [0.581, 9.473, 19.594], [-1.251, 23.495, 19.524], [-1.492, 20.796, 19.26], [-1.651, 15.588, 19.363], [2.924, 13.131, 19.377], [-3.653, 24.337, 19.343], [-0.028, 20.934, 21.578], [-0.277, 15.726, 21.687], [-0.269, 10.598, 21.71], [-2.098, 24.667, 21.644], [-4.662, 20.704, 21.606], [-2.542, 16.945, 21.671], [2.179, 14.458, 21.686], [2.023, 9.358, 21.618], [-2.564, 19.502, 21.71], [2.108, 17.097, 21.698], [1.995, 11.931, 21.605], [-4.582, 23.23, 21.531], [-2.308, 22.128, 21.6], [-0.233, 18.316, 21.656], [-0.29, 13.148, 21.667], [-0.442, 8.077, 21.583], [-4.236, 19.753, 23.873], [0.893, 17.703, 23.873], [1.288, 12.92, 23.873], [-4.63, 24.537, 23.873], [-1.671, 18.728, 23.873], [-1.277, 13.945, 23.873], [3.852, 11.895, 23.873], [-2.066, 23.512, 23.873], [-1.868, 21.12, 23.873], [-1.474, 16.337, 23.873], [-1.08, 11.554, 23.873], [-2.263, 25.903, 23.873], [0.696, 20.095, 23.873], [1.09, 15.312, 23.873], [1.485, 10.529, 23.873], [-4.433, 22.145, 23.873], [-2.395, 17.476, 26.018], [2.734, 15.426, 26.018], [3.129, 10.642, 26.018], [-2.789, 22.259, 26.018], [-0.225, 21.234, 26.018], [0.17, 16.451, 26.018], [0.564, 11.668, 26.018], [-5.353, 23.284, 26.018], [-0.028, 18.842, 26.018], [0.367, 14.059, 26.018], [0.762, 9.276, 26.018], [-0.422, 23.626, 26.018], [-2.592, 19.867, 26.018], [-2.197, 15.084, 26.018], [2.931, 13.034, 26.018], [-2.986, 24.65, 26.018]]}, "structure_relaxed_by_DFT": {"cell_angstrom": [[4.734, 2.733, 0.0], [-6.312, 16.4, 0.0], [0.0, 0.0, 31.518]], "elements": ["Ti", "Ti", "Ti", "Ti", "Ti", "Ti", "Ti", "Ti", "Ti", "Ti", "Ti", "C", "C", "C", "C", "C", "C", "C", "C", "C", "C", "C", "Ti", "Ti", "Ti", "Ti", "Ti", "Ti", "Ti", "Ti", "Ti", "Ti", "Ti", "Sn", "Sn", "Sn", "Sn", "Sn", "Sn", "Sn", "Sn", "Sn", "Sn", "Sn", "Ti", "Ti", "Ti", "Ti", "Ti", "Ti", "Ti", "Ti", "Ti", "Ti", "Ti", "C", "C", "C", "C", "C", "C", "C", "C", "C", "C", "C", "Ti", "Ti", "Ti", "Ti", "Ti", "Ti", "Ti", "Ti", "Ti", "Ti", "Ti", "Sn", "Sn", "Sn", "Sn", "Sn", "Sn", "Sn", "Sn", "Sn", "Sn", "Sn", "Cu", "Cu", "Cu", "Cu", "Cu", "Cu", "Cu", "Cu", "Cu", "Cu", "Cu", "Cu", "Au", "Au", "Au", "Au", "Cu", "Cu", "Cu", "Cu", "Cu", "Cu", "Cu", "Cu", "Cu", "Cu", "Cu", "Cu", "Au", "Au", "Au", "Au", "Cu", "Cu", "Cu", "Cu", "Cu", "Cu", "Cu", "Cu", "Cu", "Cu", "Cu", "Cu", "Au", "Au", "Au", "Au", "Cu", "Cu", "Cu", "Cu", "Cu", "Cu", "Cu", "Cu", "Cu", "Cu", "Cu", "Cu", "Au", "Au", "Au", "Au"], "positions_angstrom": [[-0.028, 14.576, 17.126], [-3.111, 14.594, 17.109], [-3.127, 9.114, 17.091], [-1.55, 11.829, 17.094], [-1.539, 6.395, 17.038], [-0.03, 9.068, 17.102], [-0.016, 3.609, 17.079], [1.558, 6.39, 17.062], [-1.571, 17.272, 17.1], [-4.753, 17.327, 17.071], [3.185, 3.659, 17.077], [-4.714, 13.662, 16.013], [-3.149, 16.397, 15.988], [-3.153, 10.938, 16.003], [-1.568, 13.66, 15.996], [-1.58, 8.205, 15.948], [0.012, 10.921, 15.994], [0.003, 5.45, 15.953], [1.578, 8.206, 15.961], [-6.302, 16.383, 15.982], [1.585, 2.734, 15.98], [3.148, 5.464, 15.966], [-3.151, 12.753, 14.894], [-1.562, 15.484, 14.872], [-1.573, 10.03, 14.865], [0.011, 12.757, 14.882], [0.006, 7.292, 14.838], [1.568, 10.023, 14.863], [1.58, 4.544, 14.858], [-1.578, 4.55, 14.85], [-4.72, 15.476, 14.881], [-3.145, 18.216, 14.874], [0.006, 1.815, 14.849], [0.006, 14.579, 12.544], [-3.151, 14.576, 12.543], [-3.157, 9.116, 12.536], [-1.576, 11.85, 12.54], [-1.582, 6.378, 12.528], [-0.002, 9.115, 12.531], [0.0, 3.641, 12.53], [1.577, 6.374, 12.526], [-1.573, 17.308, 12.54], [1.582, 0.906, 12.538], [3.158, 3.638, 12.533], [-3.156, 12.755, 10.214], [-1.578, 15.489, 10.214], [-1.578, 10.022, 10.214], [0.0, 12.755, 10.214], [0.0, 7.289, 10.214], [1.578, 10.022, 10.214], [1.578, 4.556, 10.214], [-1.578, 4.556, 10.214], [-4.734, 15.489, 10.214], [3.156, 1.822, 10.214], [0.0, 1.822, 10.214], [-4.734, 13.666, 9.098], [-3.156, 16.4, 9.098], [-3.156, 10.933, 9.098], [-1.578, 13.666, 9.098], [-1.578, 8.2, 9.098], [-0.0, 10.933, 9.098], [-0.0, 5.467, 9.098], [1.578, 8.2, 9.098], [4.734, 2.733, 9.098], [1.578, 2.733, 9.098], [3.156, 5.467, 9.098], [0.0, 14.578, 7.999], [-3.156, 14.578, 7.999], [-3.156, 9.111, 7.999], [-1.578, 11.844, 7.999], [-1.578, 6.378, 7.999], [0.0, 9.111, 7.999], [0.0, 3.644, 7.999], [1.578, 6.378, 7.999], [-1.578, 17.311, 7.999], [1.578, 0.911, 7.999], [3.156, 3.644, 7.999], [-3.151, 12.752, 5.5], [-1.573, 15.486, 5.5], [-1.573, 10.019, 5.5], [0.005, 12.752, 5.5], [0.005, 7.286, 5.5], [1.583, 10.019, 5.5], [1.583, 4.552, 5.5], [-1.573, 4.552, 5.5], [-4.729, 15.486, 5.5], [-3.151, 18.219, 5.5], [0.005, 1.819, 5.5], [-1.746, 18.243, 19.48], [2.834, 15.801, 19.441], [2.71, 10.612, 19.313], [-3.846, 21.79, 19.327], [0.796, 22.049, 19.446], [0.558, 16.998, 19.457], [0.383, 11.966, 19.366], [-6.106, 23.248, 19.257], [0.82, 19.506, 19.456], [0.728, 14.485, 19.58], [0.577, 9.471, 19.538], [-1.253, 23.498, 19.474], [-1.495, 20.786, 19.207], [-1.655, 15.583, 19.311], [2.919, 13.132, 19.33], [-3.653, 24.344, 19.29], [-0.048, 20.952, 21.513], [-0.283, 15.735, 21.619], [-0.272, 10.598, 21.646], [-2.12, 24.667, 21.566], [-4.687, 20.718, 21.558], [-2.549, 16.936, 21.61], [2.186, 14.448, 21.63], [2.005, 9.353, 21.56], [-2.576, 19.51, 21.64], [2.1, 17.083, 21.642], [1.988, 11.93, 21.558], [-4.609, 23.24, 21.468], [-2.342, 22.126, 21.536], [-0.242, 18.333, 21.596], [-0.287, 13.154, 21.612], [-0.468, 8.074, 21.519], [-4.235, 19.754, 23.784], [0.893, 17.704, 23.784], [1.288, 12.921, 23.784], [-4.63, 24.538, 23.784], [-1.671, 18.729, 23.784], [-1.276, 13.946, 23.784], [3.852, 11.896, 23.784], [-2.065, 23.513, 23.784], [-1.868, 21.121, 23.784], [-1.474, 16.338, 23.784], [-1.079, 11.554, 23.784], [-2.263, 25.904, 23.784], [0.696, 20.096, 23.784], [1.091, 15.313, 23.784], [1.485, 10.53, 23.784], [-4.432, 22.146, 23.784], [-2.394, 17.476, 25.93], [2.734, 15.427, 25.93], [3.129, 10.643, 25.93], [-2.789, 22.26, 25.93], [-0.224, 21.235, 25.93], [0.17, 16.452, 25.93], [0.565, 11.668, 25.93], [-5.353, 23.285, 25.93], [-0.027, 18.843, 25.93], [0.367, 14.06, 25.93], [0.762, 9.277, 25.93], [-0.422, 23.626, 25.93], [-2.591, 19.868, 25.93], [-2.197, 15.085, 25.93], [2.932, 13.035, 25.93], [-2.986, 24.651, 25.93]]}, "work_of_adhesion_is_capped": "The calculated work to part is larger than the metal's own work of cohesion, so the work of adhesion is the latter. The work to part is the interface's, and a margin of under about 0.1 J/m² doesn't settle which would break first.", "notes_on_the_results": {"warnings": ["The first layer's atoms have moved sideways against one another by 0.8 Å in rms, so that layer has turned or rearranged under the rest of the film, and the results are for that structure. In PET-MAD this placing takes 3.85 J/m² to part, against a median of 3.83 for all 16."]}, "run_times": ["search of a film's placings with PET-MAD (152 atoms): 194 s on 16 vCPUs (AMD EPYC).", "r²SCAN+rVV10 relaxation of a slab, 5 runs (64 to 152 atoms): 126 to 385 s each on 16 vCPUs (AMD EPYC)."]}